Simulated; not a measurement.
{"material": "amorphous SiO₂/largely crystalline HfO₂ with an oxide layer of 75% Sm and 25% P", "family": "dipole layers between amorphous silica and largely crystalline hafnia", "design": {"dopant": "Sm", "codopant": "P", "share": 25}, "added_cations_1e14_per_cm2": {"P": 1.81, "Sm": 5.44}, "method": "Learned potentials made this structure. NEP89 quenched the two films, and PET-MAD relaxed them, and then, with every mass set to 25 u, melted the middle of the stack at 5000 K, held it at 3200 K for 4.5 ps, cooled it to 1400 K in 9 ps and then to 100 K, and relaxed it. r²SCAN in our DFT code at 500 eV (PAW, Γ point, dipole correction) then relaxed it for up to 12 steps, towards 0.12 eV/Å. Atoms tagged 0 stayed where the potentials put them, and those tagged 2 moved as one body. The undoped stacks' and crystalline oxides' values were calculated beforehand in our DFT code, with the same PAW files. A threshold shift is the vacuum step of a blank, which is the same stack with a layer of HfO₂, less this stack's. The learned potential is poor for open 4f shells, so it melted Y in place of Sm, and only the DFT relaxation tells the two apart. There Sm is trivalent, with its 4f electrons held in the core, so their levels are left out of the gap. In trials with P alone, no chain of bonds joined the silica to the hafnia in 3 of 16 cells. The shift of such a cell is that of two separate faces with the oxide between them, and not of a bonded gate stack.", "check_against_measurements": "This method missed its check: for six elements, differences between mean shifts were 0.32 V off, where 0.25 was allowed and predicting no change gives 0.44. That supports a large change's direction, and not its size. The other quantities are unchecked. No measured shift was compared for P. No measured shift was compared for Sm.", "limits": "There is no silicon channel, gate metal or fixed charge, and the layer was put at the interface by hand. The potentials have no explicit long-range electrostatics. PET-MAD's energies favour large dipoles more than r²SCAN's do, so it probably exaggerates differences between layers. The slab's free faces can set its gap. The melt's height is fixed by an assumed volume for each oxide, which the added thickness mostly repeats.", "note": "This is one small glass. Its step scatters from glass to glass by 0.6 to 1.2 V, depending on the layer, so only the mean of many is a prediction. A state's shares are as our DFT code divides it among the atoms, and another division would give other shares.", "caution": "Some of these results are doubtful; see the notes after them.", "zero_of_the_shifts": "The blank only adds HfO₂ to HfO₂, which should shift nothing, yet its vacuum step lies 0.26 ± 0.05 V from that of the stack with no layer, for an unknown cause. So the zero of these shifts is unsure by about that much, and those from the blank were mostly more negative than the measured ones.", "threshold_shift_of_all_cells_V": {"mean": -0.531, "standard_error": 0.08, "cells": 126, "mean_from_the_stack_with_no_layer": -0.278}, "r2SCAN": {"vacuum_step_hafnia_less_silica_eV": -0.963, "slab_gap_eV": 4.317, "highest_filled_state_shares": {"O": 0.95, "Si": 0.0, "Hf": 0.05, "Sm": 0.0, "P": 0.0}, "lowest_empty_state_shares": {"O": 0.48, "Si": 0.0, "Hf": 0.4, "Sm": 0.12, "P": 0.0}, "threshold_shift_V": -0.581, "largest_force_left_eV_per_angstrom": 0.214, "dopants": {"P": {"effective_coordination_number": 3.95, "oxygen_bond_angstrom": 1.537, "share_of_its_oxygens_on_Si": 0.38, "share_of_its_oxygens_on_Hf": 0.38}, "Sm": {"effective_coordination_number": 5.23, "oxygen_bond_angstrom": 2.299, "share_of_its_oxygens_on_Si": 0.29, "share_of_its_oxygens_on_Hf": 0.68}}, "Si_O_Si_bridges": 42, "oxygens_on_one_Si": 12, "O_O_bonds": 0}, "structure_from_the_learned_potentials": {"cell_angstrom": [10.5, 10.5, 30.0], "elements": "O Si Si Si O O O Si O O O O O O O Si O O Si Si O O Si O O Si O O Si O Si O Si O Si O O O Si O O O O O Si Si O O O Si O O O O Si O O Si O O O O O Si O Si O Si Si Si O O O O O Hf O Hf O O Hf Hf Hf Hf Hf O O O Hf O O O O Hf O Hf O O O O O O O O O O O O O Hf O Hf Hf O Hf Hf O O O O Hf Hf O O O Hf O O Hf O Hf Hf Hf O O O Hf O O O O Hf O O Sm O O Sm P O O O O O O O O Sm O Sm O O O Sm P Sm", "tags": "1110101001101010110001001000111010000111111011110110101010000101001110101111211111112121212222212212122212221221222111112111222111222211221221211111111111111111111111", "positions_angstrom": [[3.831, 5.864, 14.887], [6.53, 9.106, 10.691], [9.656, 9.711, 14.489], [6.634, 8.382, 7.655], [5.817, 1.546, 13.166], [3.826, 2.789, 8.97], [7.886, 8.773, 11.534], [9.465, 2.589, 8.422], [0.504, 2.255, 7.959], [6.222, 2.592, 15.442], [10.429, 8.648, 10.555], [0.215, 10.23, 7.916], [5.433, 7.995, 11.129], [9.564, 5.928, 6.235], [5.904, 0.029, 11.08], [0.152, 10.073, 6.281], [0.272, 2.206, 12.45], [6.442, 2.531, 10.635], [8.408, 1.641, 5.986], [4.251, 2.934, 7.43], [5.741, 6.997, 7.657], [4.458, 8.594, 13.54], [5.97, 5.375, 7.578], [7.142, 5.053, 6.514], [7.184, 4.844, 11.533], [5.689, 0.572, 6.248], [8.088, 7.968, 7.112], [10.138, 7.206, 8.546], [10.337, 1.55, 10.997], [3.717, 2.214, 14.925], [6.265, 4.161, 10.477], [8.391, 1.663, 7.621], [3.617, 3.311, 10.521], [6.766, 9.087, 9.097], [2.854, 0.858, 6.294], [1.548, 0.157, 5.621], [4.211, 0.313, 5.578], [1.143, 1.023, 10.164], [10.416, 7.055, 10.179], [5.087, 4.031, 13.567], [4.708, 4.462, 10.776], [0.139, 9.695, 15.717], [2.318, 4.082, 11.139], [4.683, 4.481, 7.131], [2.19, 5.571, 15.01], [4.765, 7.386, 12.448], [5.867, 6.497, 13.263], [9.479, 2.53, 10.043], [3.076, 2.492, 6.368], [5.107, 2.57, 14.251], [1.331, 6.391, 10.691], [6.43, 4.784, 9.013], [9.361, 6.349, 11.164], [9.149, 4.119, 8.026], [5.309, 5.418, 14.387], [2.651, 0.53, 7.904], [3.478, 6.531, 12.068], [9.586, 7.378, 7.012], [9.504, 0.503, 5.587], [8.792, 3.213, 5.587], [6.974, 1.133, 5.397], [3.991, 1.965, 11.378], [6.045, 9.573, 6.742], [5.554, 1.513, 11.536], [5.433, 1.809, 7.284], [8.686, 4.574, 6.532], [9.319, 0.366, 11.335], [9.435, 9.287, 11.625], [2.164, 5.586, 11.841], [1.196, 0.878, 8.538], [10.127, 9.054, 13.078], [10.424, 8.464, 6.115], [8.395, 7.702, 20.914], [4.46, 1.036, 17.556], [8.691, 10.064, 19.891], [6.943, 3.942, 16.851], [10.161, 1.282, 22.788], [4.704, 1.516, 19.531], [4.95, 8.094, 20.919], [3.697, 8.715, 18.229], [6.722, 4.079, 20.414], [10.0, 3.43, 20.464], [10.144, 8.641, 20.208], [6.807, 8.856, 20.407], [6.661, 5.061, 24.176], [8.801, 3.414, 13.434], [4.912, 9.013, 24.541], [5.064, 2.79, 21.01], [4.912, 7.645, 23.07], [6.634, 2.732, 18.797], [3.156, 3.81, 22.59], [6.66, 6.528, 22.782], [10.164, 3.81, 22.593], [10.16, 5.059, 24.179], [3.159, 1.281, 22.785], [8.03, 1.15, 18.786], [4.908, 3.764, 24.541], [1.413, 9.009, 24.542], [8.297, 2.426, 20.888], [10.16, 6.529, 22.786], [3.386, 0.189, 20.15], [1.413, 3.763, 24.553], [1.41, 0.952, 24.603], [8.41, 0.956, 24.602], [1.34, 7.806, 21.001], [8.407, 6.207, 24.6], [6.668, 3.808, 22.593], [4.912, 0.954, 24.595], [4.847, 4.272, 17.156], [4.911, 2.395, 23.069], [6.668, 9.058, 22.587], [3.082, 8.529, 20.18], [1.41, 7.644, 23.068], [1.41, 6.206, 24.6], [8.411, 7.646, 23.068], [10.363, 3.138, 17.001], [8.644, 4.972, 20.35], [9.962, 1.977, 18.911], [0.125, 4.435, 18.738], [5.218, 5.285, 20.211], [10.161, 10.306, 24.173], [3.355, 2.867, 16.792], [9.998, 7.513, 18.536], [8.479, 2.256, 16.866], [3.162, 6.53, 22.786], [6.663, 10.31, 24.172], [10.163, 9.059, 22.586], [6.188, 0.14, 19.607], [9.07, 5.784, 18.503], [8.993, 4.761, 16.759], [1.41, 2.397, 23.077], [8.413, 2.399, 23.075], [3.16, 10.306, 24.172], [8.416, 3.764, 24.552], [1.338, 2.716, 20.921], [1.626, 5.374, 13.404], [3.16, 5.058, 24.177], [6.664, 1.28, 22.782], [7.266, 0.005, 17.312], [4.912, 6.206, 24.603], [8.414, 9.013, 24.543], [5.4, 9.655, 17.496], [3.16, 9.058, 22.585], [3.064, 6.505, 19.434], [1.6, 1.21, 19.248], [1.47, 6.792, 15.736], [2.984, 9.266, 15.442], [4.93, 6.413, 18.235], [9.884, 2.408, 13.744], [8.148, 9.297, 14.739], [5.312, 10.188, 15.333], [1.12, 9.578, 19.09], [0.188, 2.806, 14.95], [3.255, 2.903, 18.975], [5.07, 7.975, 16.069], [2.035, 4.295, 16.037], [1.527, 1.984, 17.221], [7.335, 0.703, 15.28], [6.36, 8.145, 18.584], [8.366, 5.631, 12.868], [7.058, 5.359, 18.372], [9.298, 0.96, 14.064], [6.604, 5.312, 15.343], [1.472, 8.542, 16.926], [4.398, 8.954, 15.056], [3.201, 4.556, 20.468]]}, "structure_after_r2SCAN": {"cell_angstrom": [10.5, 10.5, 30.0], "elements": "O Si Si Si O O O Si O O O O O O O Si O O Si Si O O Si O O Si O O Si O Si O Si O Si O O O Si O O O O O Si Si O O O Si O O O O Si O O Si O O O O O Si O Si O Si Si Si O O O O O Hf O Hf O O Hf Hf Hf Hf Hf O O O Hf O O O O Hf O Hf O O O O O O O O O O O O O Hf O Hf Hf O Hf Hf O O O O Hf Hf O O O Hf O O Hf O Hf Hf Hf O O O Hf O O O O Hf O O Sm O O Sm P O O O O O O O O Sm O Sm O O O Sm P Sm", "tags": "1110101001101010110001001000111010000111111011110110101010000101001110101111211111112121212222212212122212221221222111112111222111222211221221211111111111111111111111", "positions_angstrom": [[3.694, 6.016, 14.697], [6.474, 9.097, 10.667], [9.652, 9.66, 14.509], [6.634, 8.382, 7.655], [5.722, 1.63, 13.059], [3.826, 2.789, 8.97], [7.797, 8.832, 11.57], [9.465, 2.589, 8.422], [0.504, 2.255, 7.959], [5.901, 2.645, 15.368], [10.326, 8.67, 10.542], [0.215, 10.23, 7.916], [5.386, 7.938, 10.943], [9.564, 5.928, 6.235], [5.764, -0.024, 11.071], [0.152, 10.073, 6.281], [0.21, 2.328, 12.37], [6.342, 2.443, 10.49], [8.408, 1.641, 5.986], [4.251, 2.934, 7.43], [5.741, 6.997, 7.657], [4.405, 8.633, 13.291], [5.97, 5.375, 7.578], [7.142, 5.053, 6.514], [7.232, 4.619, 11.536], [5.689, 0.572, 6.248], [8.088, 7.968, 7.112], [10.138, 7.206, 8.546], [10.299, 1.534, 10.985], [3.446, 2.197, 14.687], [6.255, 4.088, 10.443], [8.391, 1.663, 7.621], [3.588, 3.327, 10.488], [6.766, 9.087, 9.097], [2.854, 0.858, 6.294], [1.548, 0.157, 5.621], [4.211, 0.313, 5.578], [1.105, 1.0, 10.164], [10.288, 7.076, 10.177], [4.823, 4.058, 13.452], [4.713, 4.438, 10.782], [0.052, 9.613, 15.785], [2.263, 4.104, 10.98], [4.683, 4.481, 7.131], [2.06, 5.634, 14.791], [4.659, 7.385, 12.247], [5.734, 6.463, 13.045], [9.42, 2.484, 10.028], [3.076, 2.492, 6.368], [4.864, 2.586, 14.11], [1.19, 6.368, 10.586], [6.43, 4.784, 9.013], [9.224, 6.426, 11.191], [9.149, 4.119, 8.026], [5.137, 5.45, 14.205], [2.651, 0.53, 7.904], [3.356, 6.57, 11.86], [9.586, 7.378, 7.012], [9.504, 0.503, 5.587], [8.792, 3.213, 5.587], [6.974, 1.133, 5.397], [3.888, 1.962, 11.339], [6.045, 9.573, 6.742], [5.444, 1.486, 11.44], [5.433, 1.809, 7.284], [8.686, 4.574, 6.532], [9.311, 0.366, 11.441], [9.373, 9.266, 11.672], [2.071, 5.587, 11.683], [1.196, 0.878, 8.538], [10.09, 8.96, 13.1], [10.424, 8.464, 6.115], [8.229, 7.87, 20.658], [4.31, 1.159, 17.318], [8.624, 10.241, 19.594], [6.784, 4.037, 16.644], [9.986, 1.457, 22.532], [4.576, 1.66, 19.282], [4.807, 8.231, 20.637], [3.675, 8.932, 18.022], [6.511, 4.25, 20.16], [9.8, 3.621, 20.229], [9.999, 8.775, 20.0], [6.65, 9.024, 20.142], [6.486, 5.236, 23.92], [8.496, 3.04, 13.437], [4.737, 9.188, 24.285], [4.912, 2.936, 20.756], [4.737, 7.82, 22.815], [6.464, 2.877, 18.546], [2.981, 3.985, 22.335], [6.486, 6.703, 22.526], [9.989, 3.985, 22.338], [9.985, 5.234, 23.923], [2.984, 1.456, 22.529], [7.892, 1.313, 18.523], [4.733, 3.938, 24.285], [1.238, 9.184, 24.286], [8.116, 2.598, 20.643], [9.985, 6.704, 22.53], [3.299, 0.337, 19.956], [1.238, 3.938, 24.297], [1.235, 1.127, 24.347], [8.236, 1.131, 24.346], [1.194, 7.897, 20.775], [8.232, 6.382, 24.344], [6.493, 3.983, 22.337], [4.737, 1.129, 24.339], [4.691, 4.414, 16.89], [4.736, 2.57, 22.814], [6.493, 9.233, 22.332], [2.922, 8.738, 19.958], [1.235, 7.819, 22.812], [1.234, 6.381, 24.344], [8.236, 7.821, 22.812], [10.228, 3.37, 16.799], [8.444, 5.141, 20.111], [9.775, 2.224, 18.652], [-0.016, 4.666, 18.534], [4.991, 5.444, 19.954], [9.986, 10.481, 23.918], [3.234, 2.949, 16.561], [9.882, 7.653, 18.335], [8.344, 2.474, 16.595], [2.987, 6.705, 22.53], [6.488, 10.484, 23.916], [9.988, 9.234, 22.331], [6.096, 0.315, 19.355], [8.888, 5.97, 18.272], [8.85, 4.979, 16.517], [1.235, 2.572, 22.821], [8.238, 2.574, 22.819], [2.985, 10.481, 23.916], [8.241, 3.939, 24.296], [1.15, 2.912, 20.679], [1.55, 5.339, 13.219], [2.985, 5.233, 23.921], [6.489, 1.455, 22.527], [7.141, 0.241, 17.01], [4.737, 6.381, 24.347], [8.239, 9.188, 24.288], [5.337, 9.833, 17.188], [2.985, 9.233, 22.33], [2.783, 6.77, 19.007], [1.422, 1.342, 19.011], [1.199, 6.809, 15.408], [2.877, 9.231, 15.175], [4.792, 6.616, 17.932], [9.841, 2.387, 13.678], [8.098, 9.379, 14.652], [5.177, 10.286, 15.047], [1.08, 9.64, 18.97], [0.082, 3.137, 14.745], [3.111, 3.022, 18.712], [5.021, 8.07, 15.815], [1.963, 4.42, 15.874], [1.352, 2.158, 16.964], [7.324, 0.938, 14.863], [6.33, 8.338, 18.304], [8.238, 5.615, 12.98], [6.888, 5.473, 18.144], [9.605, 0.904, 14.131], [6.508, 5.336, 15.063], [1.478, 8.407, 16.875], [4.306, 9.018, 14.802], [2.887, 4.776, 20.16]]}, "notes_on_the_results": {"known_limit": "Where our DFT code holds a lanthanide's 4f shell in the core, it uses pslibrary's PAW files with an added f projector. That projector was set by agreement with VASP, so a repeat in VASP isn't wholly independent. "}, "run_times": ["melt and quench of 2 cells with the learned potential PET-MAD, 64 runs (166 atoms): 2,978 to 6,451 s each on 4 vCPUs (AMD EPYC, Intel Xeon).", "r²SCAN relaxation in our DFT code, 128 runs (166 atoms): 169 to 1,270 s each on 16 vCPUs (AMD EPYC, Intel Xeon).", "HSE06 single point in our DFT code, 3 runs (166 atoms): 434 to 578 s each on 16 vCPUs (AMD EPYC)."]}